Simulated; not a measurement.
{"material": "amorphous SiO₂/largely crystalline HfO₂ with an oxide layer of 50% Ca and 50% Pr", "family": "dipole layers between amorphous silica and largely crystalline hafnia", "design": {"dopant": "Pr", "codopant": "Ca", "share": 50}, "added_cations_1e14_per_cm2": {"Ca": 3.63, "Pr": 3.63}, "method": "Learned potentials made this structure. NEP89 quenched the two films, and PET-MAD relaxed them, and then, with every mass set to 25 u, melted the middle of the stack at 5000 K, held it at 3200 K for 4.5 ps, cooled it to 1400 K in 9 ps and then to 100 K, and relaxed it. r²SCAN in our DFT code at 500 eV (PAW, Γ point, dipole correction) then relaxed it for up to 12 steps, towards 0.12 eV/Å. Atoms tagged 0 stayed where the potentials put them, and those tagged 2 moved as one body. The undoped stacks' and crystalline oxides' values were calculated beforehand in our DFT code, with the same PAW files. A threshold shift is the vacuum step of a blank, which is the same stack with a layer of HfO₂, less this stack's. The learned potential is poor for open 4f shells, so it melted La in place of Pr, and only the DFT relaxation tells the two apart. There Pr is trivalent, with its 4f electrons held in the core, so their levels are left out of the gap.", "check_against_measurements": "This method missed its check: for six elements, differences between mean shifts were 0.32 V off, where 0.25 was allowed and predicting no change gives 0.44. That supports a large change's direction, and not its size. The other quantities are unchecked. No measured shift was compared for Ca. No measured shift was compared for Pr.", "limits": "There is no silicon channel, gate metal or fixed charge, and the layer was put at the interface by hand. The potentials have no explicit long-range electrostatics. PET-MAD's energies favour large dipoles more than r²SCAN's do, so it probably exaggerates differences between layers. The slab's free faces can set its gap. The melt's height is fixed by an assumed volume for each oxide, which the added thickness mostly repeats.", "note": "This is one small glass. Its step scatters from glass to glass by 0.6 to 1.2 V, depending on the layer, so only the mean of many is a prediction. A state's shares are as our DFT code divides it among the atoms, and another division would give other shares.", "caution": "Some of these results are doubtful; see the notes after them.", "zero_of_the_shifts": "The blank only adds HfO₂ to HfO₂, which should shift nothing, yet its vacuum step lies 0.26 ± 0.05 V from that of the stack with no layer, for an unknown cause. So the zero of these shifts is unsure by about that much, and those from the blank were mostly more negative than the measured ones.", "threshold_shift_of_all_cells_V": {"mean": -0.807, "standard_error": 0.086, "cells": 125, "mean_from_the_stack_with_no_layer": -0.549}, "r2SCAN": {"vacuum_step_hafnia_less_silica_eV": -1.277, "slab_gap_eV": 4.413, "highest_filled_state_shares": {"O": 0.95, "Si": 0.02, "Hf": 0.01, "Ca": 0.01, "Pr": 0.01}, "lowest_empty_state_shares": {"O": 0.42, "Si": 0.0, "Hf": 0.55, "Ca": 0.01, "Pr": 0.02}, "threshold_shift_V": -0.584, "largest_force_left_eV_per_angstrom": 0.102, "dopants": {"Ca": {"effective_coordination_number": 4.78, "oxygen_bond_angstrom": 2.329, "share_of_its_oxygens_on_Si": 0.4, "share_of_its_oxygens_on_Hf": 0.65}, "Pr": {"effective_coordination_number": 5.37, "oxygen_bond_angstrom": 2.404, "share_of_its_oxygens_on_Si": 0.35, "share_of_its_oxygens_on_Hf": 0.7}}, "Si_O_Si_bridges": 41, "oxygens_on_one_Si": 14, "O_O_bonds": 0}, "structure_from_the_learned_potentials": {"cell_angstrom": [10.5, 10.5, 29.0], "elements": "O O O O Si O Si O O O O O Si O O Si Si Si O Si Si O O O Si O Si O O Si O O O Si O O O O O Si Si O O Si O O O O O Si Si O O O O O O Si Si O Si O O O Si Si O O Si O O Si O Hf Hf O O O O O O O O O O O O Hf O O Hf Hf O O O Hf Hf O O Hf O Hf Hf O Hf Hf Hf Hf O O Hf O Hf O O O O O O O O O O Hf O O O O Hf Hf Hf Hf O O O O Hf O Hf O O Hf O O Ca O Pr O O O Ca Pr Pr O O Ca O O O Ca O Pr", "tags": "010011110010000101000110111100010010000011101100100010111111000110101101212112222211122112221222111211121121112222121111211121222112122222212111111111111111111111", "positions_angstrom": [[7.958, 3.794, 7.689], [6.815, 6.701, 11.943], [5.118, 6.359, 5.389], [9.864, 5.05, 6.138], [2.936, 9.596, 9.65], [0.947, 2.834, 9.904], [3.766, 4.992, 10.474], [7.581, 10.154, 12.857], [9.252, 0.925, 7.841], [0.346, 1.408, 5.708], [1.028, 1.536, 12.184], [6.62, 9.999, 7.703], [1.799, 3.466, 8.652], [5.679, 4.941, 7.478], [5.818, 0.955, 5.53], [8.599, 2.051, 16.845], [1.825, 1.175, 6.385], [6.311, 6.922, 10.445], [1.164, 7.209, 6.596], [4.845, 2.131, 6.081], [5.746, 4.946, 5.845], [7.794, 0.38, 10.195], [6.058, 1.657, 11.637], [1.703, 10.051, 6.391], [1.03, 1.328, 10.604], [0.21, 3.455, 14.002], [5.94, 3.265, 11.363], [4.422, 3.922, 11.559], [5.318, 7.782, 7.719], [0.31, 5.913, 7.17], [3.46, 8.271, 6.044], [2.588, 5.871, 11.176], [8.858, 8.914, 8.87], [5.643, 9.071, 8.652], [2.998, 8.532, 10.876], [2.117, 8.838, 8.469], [7.311, 4.863, 5.38], [4.976, 3.59, 5.329], [1.847, 2.175, 7.673], [2.095, 8.552, 6.871], [8.968, 7.342, 9.345], [4.619, 7.315, 15.423], [6.095, 8.502, 10.088], [9.296, 1.217, 6.211], [6.814, 4.045, 12.447], [3.206, 4.057, 9.27], [4.357, 10.012, 8.97], [9.771, 6.56, 8.196], [7.53, 6.516, 9.412], [6.4, 3.652, 8.162], [5.002, 7.804, 6.119], [8.697, 2.614, 5.635], [9.566, 7.15, 10.818], [8.28, 0.032, 5.662], [10.33, 0.324, 10.117], [8.66, 1.888, 12.201], [9.852, 2.874, 17.617], [9.035, 0.008, 9.19], [4.202, 8.352, 14.179], [7.287, 8.696, 15.345], [6.719, 10.214, 6.066], [3.318, 1.574, 5.807], [5.481, 2.404, 7.591], [6.128, 0.569, 14.937], [6.668, 9.765, 14.224], [8.514, 4.124, 6.193], [2.356, 0.521, 10.125], [6.064, 8.851, 5.441], [7.494, 0.882, 11.713], [6.398, 3.564, 9.796], [1.253, 4.799, 7.903], [2.498, 7.36, 11.9], [6.313, 2.504, 21.847], [0.938, 7.655, 18.216], [7.778, 2.502, 23.24], [9.106, 1.716, 15.376], [10.152, 4.372, 19.961], [1.06, 6.004, 21.851], [1.06, 9.509, 21.847], [1.063, 2.508, 21.857], [9.036, 9.518, 21.65], [3.824, 7.758, 23.606], [5.046, 0.774, 19.941], [9.052, 6.05, 13.837], [2.313, 1.617, 15.365], [6.63, 4.25, 23.669], [3.787, 9.519, 21.651], [3.056, 6.063, 16.271], [0.147, 9.49, 17.796], [3.822, 4.256, 23.617], [5.2, 7.753, 22.141], [7.783, 6.001, 23.239], [1.709, 7.53, 16.258], [1.385, 7.757, 23.659], [9.038, 2.505, 21.658], [5.194, 0.755, 22.139], [10.038, 1.507, 13.566], [1.993, 2.399, 18.174], [7.519, 4.598, 19.112], [10.444, 0.757, 22.142], [10.105, 7.692, 19.895], [2.016, 3.404, 14.77], [3.982, 9.512, 19.424], [6.636, 7.752, 23.665], [3.685, 6.04, 19.603], [6.326, 7.662, 16.854], [7.783, 9.506, 23.236], [6.08, 4.359, 17.777], [10.153, 0.767, 19.962], [2.546, 0.675, 20.041], [2.532, 6.004, 23.236], [6.31, 9.504, 21.851], [2.531, 2.506, 23.245], [9.07, 4.256, 23.613], [10.328, 10.1, 13.985], [1.379, 0.754, 23.668], [2.476, 7.969, 19.441], [6.857, 5.709, 16.334], [5.554, 8.852, 13.474], [4.742, 2.809, 17.759], [9.07, 0.754, 23.614], [10.11, 5.941, 17.851], [4.979, 4.33, 19.894], [8.867, 6.031, 19.476], [6.627, 0.755, 23.665], [1.147, 7.663, 12.646], [3.821, 0.757, 23.613], [1.382, 4.258, 23.671], [10.448, 7.757, 22.137], [1.203, 0.631, 18.668], [0.975, 4.168, 18.398], [10.446, 4.254, 22.145], [4.929, 7.698, 20.05], [9.037, 6.007, 21.654], [9.075, 7.758, 23.607], [3.79, 6.002, 21.653], [2.532, 9.509, 23.235], [3.788, 2.509, 21.659], [5.195, 4.251, 22.144], [7.427, 3.194, 16.713], [6.311, 6.0, 21.854], [3.671, 2.522, 19.549], [2.456, 4.2, 19.842], [1.41, 4.522, 16.274], [1.374, 9.732, 15.548], [7.696, 7.466, 18.408], [4.408, 0.766, 16.357], [4.954, 6.051, 10.124], [5.324, 9.176, 17.765], [2.185, 5.879, 18.16], [8.616, 5.164, 11.777], [9.478, 8.175, 12.941], [8.514, 9.591, 19.256], [2.788, 10.128, 17.732], [3.657, 7.253, 13.085], [5.512, 5.594, 13.521], [3.377, 9.572, 14.729], [8.116, 0.937, 17.908], [3.568, 4.738, 14.783], [8.565, 2.615, 19.587], [4.669, 5.996, 17.696], [9.187, 4.879, 15.627]]}, "structure_after_r2SCAN": {"cell_angstrom": [10.5, 10.5, 29.0], "elements": "O O O O Si O Si O O O O O Si O O Si Si Si O Si Si O O O Si O Si O O Si O O O Si O O O O O Si Si O O Si O O O O O Si Si O O O O O O Si Si O Si O O O Si Si O O Si O O Si O Hf Hf O O O O O O O O O O O O Hf O O Hf Hf O O O Hf Hf O O Hf O Hf Hf O Hf Hf Hf Hf O O Hf O Hf O O O O O O O O O O Hf O O O O Hf Hf Hf Hf O O O O Hf O Hf O O Hf O O Ca O Pr O O O Ca Pr Pr O O Ca O O O Ca O Pr", "tags": "010011110010000101000110111100010010000011101100100010111111000110101101212112222211122112221222111211121121112222121111211121222112122222212111111111111111111111", "positions_angstrom": [[7.958, 3.794, 7.689], [6.851, 6.702, 11.872], [5.118, 6.359, 5.389], [9.864, 5.05, 6.138], [2.926, 9.629, 9.625], [0.892, 2.858, 9.858], [3.771, 5.007, 10.447], [7.757, 10.292, 12.687], [9.252, 0.925, 7.841], [0.346, 1.408, 5.708], [1.132, 1.68, 12.122], [6.62, 9.999, 7.703], [1.799, 3.466, 8.652], [5.679, 4.941, 7.478], [5.818, 0.955, 5.53], [8.648, 2.198, 16.555], [1.825, 1.175, 6.385], [6.311, 6.92, 10.397], [1.164, 7.209, 6.596], [4.845, 2.131, 6.081], [5.746, 4.946, 5.845], [7.758, 0.445, 10.061], [6.061, 1.695, 11.591], [1.703, 10.051, 6.391], [1.035, 1.366, 10.559], [0.119, 3.566, 13.834], [5.926, 3.31, 11.353], [4.395, 3.911, 11.511], [5.318, 7.782, 7.719], [0.31, 5.913, 7.17], [3.46, 8.271, 6.044], [2.588, 5.895, 11.131], [8.858, 8.914, 8.87], [5.643, 9.071, 8.652], [2.934, 8.595, 10.857], [2.117, 8.838, 8.469], [7.311, 4.863, 5.38], [4.976, 3.59, 5.329], [1.847, 2.175, 7.673], [2.095, 8.552, 6.871], [8.947, 7.339, 9.314], [4.737, 7.53, 15.181], [6.098, 8.51, 10.084], [9.296, 1.217, 6.211], [6.8, 4.072, 12.443], [3.204, 4.055, 9.254], [4.357, 10.012, 8.97], [9.771, 6.56, 8.196], [7.507, 6.538, 9.332], [6.4, 3.652, 8.162], [5.002, 7.804, 6.119], [8.697, 2.614, 5.635], [9.56, 7.128, 10.77], [8.28, 0.032, 5.662], [10.316, 0.335, 10.149], [8.695, 2.062, 11.936], [9.944, 3.048, 17.241], [9.047, 0.009, 9.168], [4.331, 8.535, 13.914], [7.428, 8.834, 15.087], [6.719, 10.214, 6.066], [3.318, 1.574, 5.807], [5.481, 2.404, 7.591], [6.255, 0.726, 14.693], [6.791, 9.915, 14.006], [8.514, 4.124, 6.193], [2.344, 0.57, 10.041], [6.064, 8.851, 5.441], [7.531, 1.003, 11.557], [6.412, 3.6, 9.791], [1.253, 4.799, 7.903], [2.501, 7.383, 11.853], [6.449, 2.753, 21.459], [1.059, 7.887, 17.847], [7.914, 2.751, 22.852], [9.127, 1.64, 15.154], [10.277, 4.61, 19.583], [1.196, 6.253, 21.463], [1.196, 9.758, 21.459], [1.199, 2.756, 21.469], [9.172, 9.766, 21.262], [3.96, 8.007, 23.218], [5.152, 1.016, 19.562], [9.014, 6.17, 13.656], [2.386, 1.857, 15.038], [6.766, 4.499, 23.281], [3.923, 9.768, 21.263], [3.127, 6.257, 15.912], [0.233, 9.716, 17.439], [3.958, 4.505, 23.229], [5.336, 8.002, 21.753], [7.919, 6.25, 22.851], [1.807, 7.743, 15.899], [1.521, 8.006, 23.271], [9.174, 2.754, 21.27], [5.33, 1.004, 21.751], [10.014, 1.596, 13.352], [2.115, 2.641, 17.805], [7.66, 4.835, 18.706], [10.58, 1.006, 21.754], [10.249, 7.919, 19.523], [2.037, 3.594, 14.374], [4.095, 9.753, 19.044], [6.772, 8.001, 23.277], [3.789, 6.29, 19.226], [6.408, 7.866, 16.588], [7.919, 9.755, 22.848], [6.159, 4.556, 17.443], [10.295, 1.02, 19.587], [2.653, 0.915, 19.652], [2.668, 6.253, 22.848], [6.446, 9.753, 21.463], [2.667, 2.755, 22.857], [9.206, 4.505, 23.225], [10.407, 10.202, 13.693], [1.515, 1.003, 23.28], [2.602, 8.189, 19.068], [6.897, 5.889, 15.971], [5.688, 9.022, 13.211], [4.843, 3.0, 17.383], [9.206, 1.003, 23.226], [10.207, 6.182, 17.478], [5.118, 4.552, 19.503], [8.98, 6.267, 19.121], [6.763, 1.004, 23.277], [1.171, 7.622, 12.656], [3.957, 1.006, 23.225], [1.518, 4.507, 23.283], [10.584, 8.006, 21.75], [1.317, 0.881, 18.276], [1.105, 4.392, 18.04], [10.582, 4.503, 21.757], [5.056, 7.942, 19.658], [9.173, 6.256, 21.266], [9.211, 8.007, 23.219], [3.926, 6.251, 21.265], [2.668, 9.758, 22.847], [3.924, 2.758, 21.271], [5.331, 4.5, 21.756], [7.534, 3.388, 16.349], [6.447, 6.249, 21.466], [3.786, 2.748, 19.174], [2.584, 4.44, 19.473], [1.472, 4.726, 15.912], [1.487, 9.913, 15.181], [7.805, 7.694, 18.097], [4.459, 0.99, 15.995], [4.953, 6.055, 10.072], [5.414, 9.432, 17.384], [2.272, 6.108, 17.801], [8.664, 5.11, 11.723], [9.484, 8.228, 12.803], [8.708, 9.805, 18.897], [2.876, 10.33, 17.364], [3.742, 7.366, 12.942], [5.795, 5.739, 13.623], [3.518, 9.784, 14.42], [8.129, 1.182, 17.689], [3.644, 4.893, 14.494], [8.683, 2.859, 19.232], [4.762, 6.196, 17.354], [9.288, 5.016, 15.473]]}, "notes_on_the_results": {"known_limit": "Where our DFT code holds a lanthanide's 4f shell in the core, it uses pslibrary's PAW files with an added f projector. That projector was set by agreement with VASP, so a repeat in VASP isn't wholly independent. "}, "run_times": ["melt and quench of 2 cells with the learned potential PET-MAD, 64 runs (162 atoms): 2,072 to 5,404 s each on 4 vCPUs (AMD EPYC, Intel Xeon).", "r²SCAN relaxation in our DFT code, 126 runs (162 atoms): 146 to 1,388 s each on 16 vCPUs (AMD EPYC, Intel Xeon).", "HSE06 single point in our DFT code, 4 runs (162 atoms): 453 to 1,267 s each on 16 vCPUs (AMD EPYC, Intel Xeon)."]}